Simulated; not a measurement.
{"material": "amorphous Nb₄₉La₃₈Ti₁₃ oxide", "family": "optical oxide films and glasses", "design": {"base": "Nb", "second": "Ti", "second_percent": 13, "third": "La", "third_percent": 38, "fourth": null, "fourth_percent": 0}, "nominal_atomic_percent": {"La": 12.44, "Nb": 16.04, "O": 67.27, "Ti": 4.26}, "method": "One cell of this glass, which learned potentials quenched from the melt and DFT then relaxed. One cell's values scatter about the glass's. Springs kept the hot anions from pairing. So fast a quench leaves more disorder than a real glass has, and the composition may really crystallise or unmix. VASP then calculated the cells in r²SCAN+rVV10 at one k-point, without spin. A cell counts as relaxed if no force is over 0.15 eV/Å. A learned potential proposes how the ions follow a strain or a field, and directions in which it slides are pinned. That can leave one cell's modulus a fifth too high. The moduli are Voigt's averages, an upper bound. Neighbours are counted within 1.32 times the cation's usual distance to its three nearest anions, and their means are over the cations. The mean bond length averages each kind of bond's median. The formation energy is from the elements' crystals and molecules, whose runs had their own cutoff and k-meshes, with no correction. The electrons' responses are plain r²SCAN's. The spectrum is of independent electrons on a finer mesh, with the empty bands raised by HSE06's shift. Tauc's line is fitted where α is 30,000 to 200,000 per cm, and no gap is given where it ends well below the cells' lowest transitions. The index is at 633 nm, from ε∞ in a finite field, with that spectrum's dispersion.", "check_against_measurements": {"summary": "Against measurements on dense films and bulk glasses of oxides and oxynitrides, this method's mean error, and its root-mean-square error in a change, were: density 1% low and 5% (45 cases); Young's modulus 18% low and 21% (29 cases); index 1% high and 3% (34 cases); dielectric constant κ 3% low and 37% (76 cases); Tauc gap 13% low and 23% (31 cases, and 1 with no value). Over amorphous materials of all sorts, they were 1% high and 2% for 50 bond lengths, and 1% high and 13% for 53 coordination numbers. No formation energy or thermal conductivity was compared.", "properties": {"density": {"bar": "met", "least_change_taken_as_resolved": "12%"}, "Young's modulus": {"bar": "missed, with an error in a change of 21% (23% among films), against a bar of 11% and 64% for predicting no change", "least_change_taken_as_resolved": "26%"}, "refractive index": {"bar": "missed, with an error in a change of 4.1% among films, against a bar of 3.5% and 19% for predicting no change", "least_change_taken_as_resolved": "7%"}, "dielectric constant κ": {"bar": "missed, with an error in a change of 37% (45% among films), against a bar of 15% and 90% for predicting no change", "least_change_taken_as_resolved": "57%"}, "Tauc gap": {"bar": "missed, with an error in a change of 23%, against a bar of 9% and 39% for predicting no change", "least_change_taken_as_resolved": "26%"}, "mean bond length": {"bar": "missed, with an error in a change of 2.7% among films, against a bar of 2% and 22% for predicting no change", "least_change_taken_as_resolved": "4%"}, "mean coordination number": {"bar": "missed, with an error in a change of 13% (15% among films), against a bar of 10% and 69% for predicting no change", "least_change_taken_as_resolved": "17%"}}}, "known_limit": "In the comparison with measurements, five of nine films with much La or Zr had a calculated κ of 1.6 to 1.8 times the measured one, though two of LaLuO₃ had a third too little. So a rise in κ that comes from adding either may not be real.", "atoms_in_the_cell": {"La": 13, "Nb": 15, "O": 67, "Ti": 5}, "density_g_per_cm3": 5.393, "youngs_modulus_gpa": 86.594, "mean_coordination": 6.455, "mean_bond_length_angstrom": 2.223, "formation_energy_ev_per_atom": -3.326, "static_dielectric_constant": 22.842, "refractive_index": 2.165, "tauc_gap_ev": 4.434, "bulk_modulus_gpa": 86.818, "shear_modulus_gpa": 32.462, "electronic_dielectric_constant": 4.491, "hse06_gap_between_levels_at_gamma_ev": 4.306, "failures": [], "structure_from_the_learned_potential": {"cubic_cell_side_angstrom": 11.198, "positions_angstrom": {"La": [[4.071, 9.09, 8.221], [9.355, 1.191, 6.762], [7.64, 9.941, 3.321], [0.495, 11.07, 9.274], [4.159, 1.11, 2.692], [2.802, 5.218, 2.383], [1.732, 10.597, 5.601], [3.664, 1.824, 9.008], [9.042, 3.855, 3.788], [8.674, 9.162, 10.532], [10.85, 7.335, 4.343], [5.122, 7.361, 0.012], [0.444, 4.374, 6.823]], "Nb": [[0.905, 7.836, 10.994], [0.7, 2.356, 0.794], [6.247, 6.694, 5.154], [0.108, 10.345, 1.991], [4.236, 4.019, 5.563], [6.03, 3.791, 0.433], [1.015, 2.555, 3.808], [2.857, 6.89, 5.721], [7.631, 6.798, 2.31], [2.971, 5.373, 9.499], [2.968, 9.045, 2.14], [8.463, 6.113, 9.106], [5.937, 11.076, 6.167], [6.878, 3.424, 7.316], [5.784, 10.867, 0.129]], "O": [[10.033, 7.007, 10.765], [5.532, 9.457, 10.094], [7.17, 8.34, 1.195], [9.153, 5.512, 1.873], [4.927, 3.236, 1.76], [2.962, 5.239, 6.718], [10.225, 8.601, 6.341], [8.973, 7.891, 3.045], [2.137, 3.79, 4.691], [9.021, 10.44, 8.218], [1.026, 8.457, 1.908], [11.094, 3.811, 11.023], [7.294, 7.149, 10.062], [3.736, 7.306, 1.971], [3.468, 5.3, 0.075], [9.945, 1.521, 11.109], [11.073, 9.562, 0.04], [9.312, 10.574, 1.61], [7.233, 5.163, 8.134], [6.447, 5.592, 1.041], [4.582, 9.918, 1.43], [0.893, 6.703, 6.542], [0.788, 6.162, 0.984], [6.303, 7.775, 3.553], [7.308, 5.554, 3.773], [5.225, 3.71, 9.992], [4.187, 11.189, 6.724], [4.576, 2.619, 4.494], [1.95, 6.818, 4.105], [8.93, 4.711, 10.352], [7.606, 7.521, 5.993], [1.386, 6.3, 9.615], [1.588, 1.593, 10.605], [6.616, 0.342, 1.822], [0.035, 3.684, 2.557], [8.995, 7.913, 8.397], [11.172, 9.953, 3.784], [0.119, 1.137, 2.216], [6.033, 4.811, 5.917], [8.27, 3.34, 6.103], [0.283, 0.316, 7.046], [8.211, 10.488, 5.608], [4.873, 3.125, 7.233], [10.425, 5.212, 5.001], [6.413, 9.591, 7.267], [2.63, 8.401, 10.933], [5.728, 10.974, 4.333], [10.877, 2.396, 5.095], [2.511, 8.591, 6.512], [2.189, 1.099, 4.079], [2.245, 2.744, 1.866], [7.592, 2.734, 0.447], [6.768, 1.395, 6.828], [1.999, 10.754, 1.616], [10.517, 2.614, 8.518], [10.198, 5.787, 8.071], [8.606, 1.694, 2.839], [7.553, 0.009, 10.736], [2.677, 10.878, 8.84], [3.137, 9.517, 3.853], [4.721, 1.095, 10.993], [4.748, 7.473, 6.077], [0.467, 8.576, 9.025], [2.382, 3.727, 8.778], [4.212, 5.601, 4.412], [4.186, 6.733, 9.005], [7.934, 2.66, 8.754]], "Ti": [[8.37, 1.111, 1.212], [10.352, 5.449, 0.499], [8.423, 9.23, 6.999], [9.441, 2.893, 9.9], [10.89, 7.542, 7.736]]}}, "structure_relaxed_by_dft": {"cubic_cell_side_angstrom": 11.157, "positions_angstrom": {"La": [[4.063, 9.042, 8.16], [9.292, 1.198, 6.736], [7.603, 9.909, 3.319], [0.463, 11.061, 9.244], [4.14, 1.109, 2.651], [2.803, 5.176, 2.34], [1.741, 10.578, 5.631], [3.654, 1.78, 8.969], [8.953, 3.84, 3.787], [8.665, 9.131, 10.505], [10.791, 7.295, 4.327], [5.089, 7.334, 11.143], [0.417, 4.333, 6.804]], "Nb": [[0.92, 7.806, 10.948], [0.694, 2.347, 0.797], [6.212, 6.665, 5.153], [0.114, 10.3, 2.002], [4.186, 3.998, 5.535], [6.042, 3.776, 0.375], [1.001, 2.546, 3.793], [2.828, 6.863, 5.692], [7.571, 6.787, 2.299], [2.982, 5.335, 9.382], [2.972, 8.994, 2.161], [8.442, 6.094, 9.094], [5.931, 11.035, 6.147], [6.808, 3.417, 7.322], [5.776, 10.805, 0.13]], "O": [[10.016, 6.971, 10.722], [5.52, 9.433, 10.026], [7.115, 8.335, 1.185], [9.126, 5.511, 1.893], [4.936, 3.239, 1.701], [2.968, 5.25, 6.747], [10.181, 8.575, 6.315], [8.939, 7.867, 3.015], [2.122, 3.778, 4.721], [8.988, 10.418, 8.205], [1.028, 8.413, 1.898], [11.06, 3.796, 10.97], [7.273, 7.141, 10.034], [3.742, 7.263, 1.952], [3.487, 5.255, 0.01], [9.952, 1.498, 11.08], [11.045, 9.54, 0.056], [9.282, 10.528, 1.618], [7.213, 5.15, 8.121], [6.454, 5.569, 1.0], [4.577, 9.877, 1.44], [0.88, 6.666, 6.499], [0.82, 6.138, 0.968], [6.28, 7.768, 3.547], [7.22, 5.522, 3.75], [5.267, 3.679, 9.865], [4.169, 11.155, 6.682], [4.576, 2.647, 4.421], [1.934, 6.796, 4.061], [8.883, 4.693, 10.348], [7.592, 7.471, 5.985], [1.407, 6.27, 9.544], [1.62, 1.589, 10.587], [6.61, 0.347, 1.815], [0.053, 3.691, 2.517], [8.957, 7.899, 8.372], [11.149, 9.892, 3.788], [0.12, 1.137, 2.238], [5.979, 4.817, 5.948], [8.165, 3.319, 6.07], [0.252, 0.324, 7.02], [8.155, 10.472, 5.6], [4.815, 3.084, 7.175], [10.358, 5.172, 4.972], [6.39, 9.536, 7.246], [2.637, 8.39, 10.878], [5.702, 10.971, 4.31], [10.812, 2.39, 5.073], [2.458, 8.551, 6.498], [2.187, 1.107, 4.087], [2.253, 2.724, 1.892], [7.611, 2.725, 0.447], [6.715, 1.376, 6.899], [2.017, 10.715, 1.643], [10.482, 2.596, 8.488], [10.152, 5.774, 8.047], [8.58, 1.677, 2.866], [7.549, 0.016, 10.706], [2.623, 10.833, 8.739], [3.144, 9.453, 3.878], [4.727, 1.093, 10.959], [4.713, 7.482, 6.049], [0.457, 8.551, 9.004], [2.36, 3.67, 8.699], [4.188, 5.592, 4.403], [4.194, 6.728, 8.946], [7.908, 2.663, 8.748]], "Ti": [[8.352, 1.101, 1.228], [10.319, 5.416, 0.521], [8.385, 9.198, 6.995], [9.408, 2.879, 9.876], [10.852, 7.518, 7.704]]}}, "run_times": ["melt and quench on the learned potential PET-MAD-S 1.6 (with VASP's single points, to correct its pressure), 6 runs (98 to 100 atoms): 6,150 to 9,829 s each on 4 vCPUs (AMD EPYC, Intel Xeon).", "r²SCAN+rVV10 relaxation in VASP, 6 runs (98 to 100 atoms): 674 to 4,154 s each on 16 vCPUs (AMD EPYC, Intel Xeon).", "r²SCAN response to a field in VASP, 4 runs (98 to 100 atoms): 2,771 to 4,684 s each on 16 vCPUs (AMD EPYC, Intel Xeon).", "r²SCAN response to a field in VASP (again, by damped steps, as the Born charges had missed their sum rule), 2 runs (98 atoms): 2,979 to 3,282 s each on 16 vCPUs (Intel Xeon).", "r²SCAN+rVV10 force constants in VASP, 4 runs (98 to 100 atoms): 829 to 1,884 s each on 16 vCPUs (AMD EPYC, Intel Xeon).", "r²SCAN+rVV10 elastic constants in VASP, 6 runs (98 to 100 atoms): 1,472 to 3,084 s each on 16 vCPUs (AMD EPYC, Intel Xeon).", "HSE06 levels in VASP, 4 runs (98 to 100 atoms): 333 to 671 s each on 16 vCPUs (AMD EPYC, Intel Xeon).", "r²SCAN optical spectrum in VASP, 4 runs (98 to 100 atoms): 909 to 1,885 s each on 16 vCPUs (AMD EPYC, Intel Xeon)."]}